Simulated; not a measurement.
{"formula": "Y2NbPt4Ge3", "space_group": "P-4m2", "property": "relaxed structure and formation energy", "method": {"name": "r²SCAN", "program": "our DFT code", "known_error": "On alloys and other crystals with few anions or none in our tests, it missed measured formation enthalpies by 0.05 eV per atom and volumes by 1.5% on average. Its competing phases and elements may have used any of our builds. Put on one zero, their energies agreed within 0.13 meV per atom in nine of ten, but about one magnetic run in fifty ended in another state."}, "notes": ["A learned potential took the relaxation's first steps, and DFT finished it. No distortion of lower symmetry was looked for, except any that an order of spins or orbitals brings, so the crystal may be unstable against one.", "The values with spin–orbit coupling rest on a further run, with no atom moved. All the others leave it out. In our tests on six compounds, our DFT code and VASP differed by 0.01 eV per atom on average in the coupling's effect on the formation energy.", "The hull is built from a list of measured and predicted phases of these elements, in the same method. Most of those were relaxed by a learned potential and then loosely by DFT, which in a few left the potential's cell as it was.", "In our tests the cohesive energies of 22 transition metals missed by 0.4 eV per atom on average, and a compound carries its elements' errors in proportion.", "The states at the Fermi level are averaged over about 0.1 eV.", "A label such as Pt1 counts that element's sites, in the structure's order.", "Our list of phases has no other structure of this formula, so none was compared."], "values": {"formation_energy_eV_per_atom": -0.934, "energy_above_hull_meV_per_atom": 64, "cohesive_energy_eV_per_atom": 5.84, "band_gap_eV": 0.0, "states_at_fermi_level_per_eV_per_atom": 0.57, "unenhanced_sommerfeld_coefficient_mJ_per_K2_per_mol_of_atoms": 1.34, "density_g_per_cm3": 11.27, "volume_Å3_per_atom": 18.7, "magnetic_order": "none", "formation_energy_with_spin_orbit_eV_per_atom": -0.924, "band_gap_with_spin_orbit_eV": 0.0, "states_at_fermi_level_with_spin_orbit_per_eV_per_atom": 0.55, "dimensions_of_bonding": 3, "is_polar": false, "nearest_neighbours_Å": {"Pt–Ge": 2.41, "Nb–Pt": 2.58, "Y–Ge": 3.11}, "neighbours": {"Y": "6 Ge (4 at 3.11 and 2 at 3.56 Å), 8 Pt (4 at 3.24 and 4 at 3.27 Å) and 2 Nb at 3.56 Å [1 more Ge at 4.01 Å]", "Nb": "4 Pt at 2.58 Å, 4 Ge at 2.94 Å and 4 Y at 3.56 Å [distorted cuboctahedron]", "Pt1 and Pt2": "4 Ge at 2.56 Å, 4 Pt at 2.94 Å and 4 Y at 3.27 Å", "Pt3": "3 Ge (1 at 2.41 and 2 at 2.58 Å), 2 Nb at 2.58 Å and 4 Y at 3.24 Å", "Ge1": "4 Pt at 2.58 Å, 4 Nb at 2.94 Å and 4 Y at 3.56 Å [distorted cuboctahedron]", "Ge2": "5 Pt (1 at 2.41 and 4 at 2.56 Å) and 4 Y at 3.11 Å"}, "lowest_mixture_of_other_formulas": [{"formula": "YPt2Ge2", "space_group": "P2_1/c", "share_of_atoms": 0.385, "formation_energy_eV_per_atom": -0.951, "structure_is_by_analogy": true}, {"formula": "YPtGe", "space_group": "Pmmn", "share_of_atoms": 0.369, "formation_energy_eV_per_atom": -1.237, "structure_is_by_analogy": true}, {"formula": "NbPt2", "space_group": "Immm", "share_of_atoms": 0.185, "formation_energy_eV_per_atom": -0.77, "structure_is_from": "the Materials Project"}, {"formula": "Nb5Ge3", "space_group": "I4/mcm", "share_of_atoms": 0.061, "formation_energy_eV_per_atom": -0.555, "structure_is_from": "Alexandria"}], "energy_above_that_mixture_meV_per_atom": 64}, "structure": {"cell": {"a": 4.154, "c": 10.839}, "sites": [["Y", "2g", 0, 0.5, 0.2673], ["Nb", "1a", 0, 0, 0], ["Pt", "1c", 0.5, 0.5, 0.5], ["Pt", "1d", 0, 0, 0.5], ["Pt", "2g", 0, 0.5, 0.8595], ["Ge", "1b", 0.5, 0.5, 0], ["Ge", "2g", 0, 0.5, 0.6373]], "relaxed_in": "r²SCAN", "before_relaxation": {"source": "a calculated one from the Alexandria database", "space_group": "P-4m2", "cell": {"a": 4.183, "c": 10.92}, "sites": [["Y", "2g", 0, 0.5, 0.2673], ["Nb", "1a", 0, 0, 0], ["Pt", "1c", 0.5, 0.5, 0.5], ["Pt", "1d", 0, 0, 0.5], ["Pt", "2g", 0, 0.5, 0.8588], ["Ge", "1b", 0.5, 0.5, 0], ["Ge", "2g", 0, 0.5, 0.6369]]}}, "notes_on_the_results": {"notes": ["The formation energy is relative to hcp Y (ferromagnetic in r²SCAN, unlike the real metal; the moments lower that metal by about 40 meV per Y atom), bcc Nb, fcc Pt and diamond Ge.", "No lower state came from starting with parallel or opposed spins. The first, coarse run had moments, which died in the relaxation."]}, "run_times": {"relaxation_and_ground_state": ["The learned potential PET-MAD, first guess at the structure, which DFT may not use (10 atoms): 13 s on 4 vCPUs (Intel Xeon).", "Our DFT code, r²SCAN single point, 9 runs (10 atoms): from 20 s (256 k-points, light settings) to 62 s (196 k-points, spin-polarised, light settings) on 4 vCPUs (Intel Xeon), summing to 5.4 min.", "Our DFT code, r²SCAN single point, 3 runs (20 atoms, spin-polarised, light settings): from 31 s (108 k-points) to 60 s (128 k-points) on 16 vCPUs, summing to 2.2 min.", "Our DFT code, r²SCAN relaxation, 2 runs (10 atoms, 196 k-points, spin-polarised, 5 steps): 22 to 32 s each on 16 vCPUs.", "Our DFT code, r²SCAN single point with band energies (10 atoms, 256 k-points, bands at 126 k-points): 19 s on 16 vCPUs (Intel Xeon).", "Our DFT code, r²SCAN single point with density of states (10 atoms, 147 k-points, 1,176-point k-mesh for the density of states): 50 s on 4 vCPUs (Intel Xeon).", "Our DFT code, r²SCAN+SOC single point with density of states (10 atoms, 147 k-points, 1,176-point k-mesh for the density of states): 54 s on 16 vCPUs (Intel Xeon).", "Together these used 94 vCPU-minutes."]}}